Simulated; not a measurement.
{"series": "Ions by the loss of Br from MFBr2, in the gas", "what_changes": "the central atom, M", "about": "These values are gathered from the members' own records, and the series may have further members that aren't given here. A pair of members is compared in the methods that have both. The methods disagree on it if two put it in opposite orders, each by more than any stated margin, and it's otherwise too close to tell if one is within that margin. Signs are counted likewise. A percentage is null where the mean size is within the margin. Agreement between methods doesn't show that they're right.", "quantities": [{"quantity": "the threshold at 0 K of dissociative attachment, with the electron on what is lost, in eV", "methods_and_checks": ["A threshold is the least energy that an electron has to bring for the parts at rest, with no barrier or resonance calculated, and a negative one means that the step gives out energy. Single points in PySCF, in a triple-zeta basis with diffuse functions (quadruple zeta for CCSD(T)), on ωB97X-D3(BJ) structures, with a shared spin–orbit shift and, unless the value is vertical, zero-point energy. A member may never have been made. Each ion has the lowest form that any start reached. Other isomers weren't searched for, and may lie lower. Thresholds of attachment aren't checked against measurements."], "members": [{"member": "e⁻ + BFBr2 → BFBr + Br⁻", "ωB97M-V": 1.09, "PBE0-D3(BJ)": 1.0, "r²SCAN-D4": 0.89, "B2GP-PLYP-D3(BJ)": 1.01, "CCSD(T)": 1.01}, {"member": "e⁻ + AlFBr2 → AlFBr + Br⁻", "ωB97M-V": 0.98, "PBE0-D3(BJ)": 0.87, "r²SCAN-D4": 0.85, "B2GP-PLYP-D3(BJ)": 0.95, "CCSD(T)": 0.98}, {"member": "e⁻ + GaFBr2 → GaFBr + Br⁻", "ωB97M-V": 0.19, "PBE0-D3(BJ)": 0.22, "r²SCAN-D4": 0.18, "B2GP-PLYP-D3(BJ)": 0.29, "CCSD(T)": 0.29}, {"member": "e⁻ + InFBr2 → InFBr + Br⁻", "ωB97M-V": -0.15, "PBE0-D3(BJ)": -0.17, "r²SCAN-D4": -0.22, "B2GP-PLYP-D3(BJ)": -0.12, "CCSD(T)": -0.11}, {"member": "e⁻ + CFBr2 → CFBr + Br⁻", "ωB97M-V": -1.43, "PBE0-D3(BJ)": -1.08, "r²SCAN-D4": -1.13, "B2GP-PLYP-D3(BJ)": -1.27, "CCSD(T)": -1.43}, {"member": "e⁻ + SiFBr2 → SiFBr + Br⁻", "ωB97M-V": -1.37, "PBE0-D3(BJ)": -1.0, "r²SCAN-D4": -0.9, "B2GP-PLYP-D3(BJ)": -1.14, "CCSD(T)": -1.26}, {"member": "e⁻ + GeFBr2 → GeFBr + Br⁻", "ωB97M-V": -2.03, "PBE0-D3(BJ)": -1.81, "r²SCAN-D4": -1.76, "B2GP-PLYP-D3(BJ)": -1.91, "CCSD(T)": -2.0}, {"member": "e⁻ + SnFBr2 → SnFBr + Br⁻", "ωB97M-V": -2.02, "PBE0-D3(BJ)": -1.87, "r²SCAN-D4": -1.82, "B2GP-PLYP-D3(BJ)": -2.0, "CCSD(T)": -2.05}, {"member": "e⁻ + NFBr2 → NFBr + Br⁻", "ωB97M-V": -2.16, "PBE0-D3(BJ)": -2.21, "r²SCAN-D4": -2.26, "B2GP-PLYP-D3(BJ)": -2.14, "CCSD(T)": -2.11}, {"member": "e⁻ + PFBr2 → PFBr + Br⁻", "ωB97M-V": -0.49, "PBE0-D3(BJ)": -0.49, "r²SCAN-D4": -0.53, "B2GP-PLYP-D3(BJ)": -0.53, "CCSD(T)": -0.55}, {"member": "e⁻ + AsFBr2 → AsFBr + Br⁻", "ωB97M-V": -0.63, "PBE0-D3(BJ)": -0.54, "r²SCAN-D4": -0.56, "B2GP-PLYP-D3(BJ)": -0.57, "CCSD(T)": -0.61}, {"member": "e⁻ + SbFBr2 → SbFBr + Br⁻", "ωB97M-V": -0.45, "PBE0-D3(BJ)": -0.35, "r²SCAN-D4": -0.37, "B2GP-PLYP-D3(BJ)": -0.36, "CCSD(T)": -0.4}], "agreement": {"margin": 0.05, "all methods": {"on_each_member's_sign": {"agree": 12, "disagree": 0}, "on_each_pair's_order": {"agree": 62, "disagree": 0, "too_close_to_tell": 4}}, "PBE0-D3(BJ) against ωB97M-V": {"on_each_member's_sign": {"agree": 12, "disagree": 0}, "on_each_pair's_order": {"agree": 63, "disagree": 0, "too_close_to_tell": 3}, "mean_difference": 0.0867, "mean_absolute_difference_as_percent_of_the_mean_size": 12.2, "mean_absolute_difference_in_changes_between_members_as_percent_of_their_mean_size": 14.1}, "r²SCAN-D4 against ωB97M-V": {"on_each_member's_sign": {"agree": 12, "disagree": 0}, "on_each_pair's_order": {"agree": 62, "disagree": 0, "too_close_to_tell": 4}, "mean_difference": 0.07, "mean_absolute_difference_as_percent_of_the_mean_size": 14.9, "mean_absolute_difference_in_changes_between_members_as_percent_of_their_mean_size": 17.8}, "B2GP-PLYP-D3(BJ) against ωB97M-V": {"on_each_member's_sign": {"agree": 12, "disagree": 0}, "on_each_pair's_order": {"agree": 63, "disagree": 0, "too_close_to_tell": 3}, "mean_difference": 0.0567, "mean_absolute_difference_as_percent_of_the_mean_size": 7.5, "mean_absolute_difference_in_changes_between_members_as_percent_of_their_mean_size": 7.9}, "CCSD(T) against ωB97M-V": {"on_each_member's_sign": {"agree": 12, "disagree": 0}, "on_each_pair's_order": {"agree": 63, "disagree": 0, "too_close_to_tell": 3}, "mean_difference": 0.0192, "mean_absolute_difference_as_percent_of_the_mean_size": 4.4, "mean_absolute_difference_in_changes_between_members_as_percent_of_their_mean_size": 5.1}}}, {"quantity": "the threshold at 0 K of dissociative ionisation, in eV", "methods_and_checks": ["A threshold is the least energy that an electron has to bring for the parts at rest, with no barrier or resonance calculated, and a negative one means that the step gives out energy. Single points in PySCF, in a triple-zeta basis with diffuse functions (quadruple zeta for CCSD(T)), on ωB97X-D3(BJ) structures, with a shared spin–orbit shift and, unless the value is vertical, zero-point energy. A member may never have been made. Each ion has the lowest form that any start reached. Other isomers weren't searched for, and may lie lower. The check that follows covers only the members that are marked as within it. On 16 measured thresholds of dissociative ionisation (of halomethanes, three hydrides and three carbonyls), ωB97M-V is off by a mean of 0.25 eV (2.1%), which passes the limit of 3% that was set beforehand, as do its trends."], "members": [{"member": "e⁻ + BFBr2 → BFBr⁺ + Br + 2 e⁻", "ωB97M-V": 11.89, "PBE0-D3(BJ)": 12.07, "r²SCAN-D4": 12.08, "B2GP-PLYP-D3(BJ)": 11.91, "CCSD(T)": 11.96}, {"member": "e⁻ + AlFBr2 → AlFBr⁺ + Br + 2 e⁻", "ωB97M-V": 12.17, "PBE0-D3(BJ)": 12.27, "r²SCAN-D4": 12.35, "B2GP-PLYP-D3(BJ)": 12.2, "CCSD(T)": 12.25}, {"member": "e⁻ + GaFBr2 → GaFBr⁺ + Br + 2 e⁻", "ωB97M-V": 11.85, "PBE0-D3(BJ)": 11.94, "r²SCAN-D4": 12.06, "B2GP-PLYP-D3(BJ)": 11.91, "CCSD(T)": 11.95}, {"member": "e⁻ + InFBr2 → InFBr⁺ + Br + 2 e⁻", "ωB97M-V": 11.39, "PBE0-D3(BJ)": 11.44, "r²SCAN-D4": 11.54, "B2GP-PLYP-D3(BJ)": 11.45, "CCSD(T)": 11.48}, {"member": "e⁻ + CFBr2 → CFBr⁺ + Br + 2 e⁻", "ωB97M-V": 11.64, "PBE0-D3(BJ)": 11.82, "r²SCAN-D4": 11.78, "B2GP-PLYP-D3(BJ)": 11.67, "CCSD(T)": 11.7}, {"member": "e⁻ + SiFBr2 → SiFBr⁺ + Br + 2 e⁻", "ωB97M-V": 11.75, "PBE0-D3(BJ)": 11.98, "r²SCAN-D4": 12.02, "B2GP-PLYP-D3(BJ)": 11.84, "CCSD(T)": 11.87}, {"member": "e⁻ + GeFBr2 → GeFBr⁺ + Br + 2 e⁻", "ωB97M-V": 11.55, "PBE0-D3(BJ)": 11.73, "r²SCAN-D4": 11.81, "B2GP-PLYP-D3(BJ)": 11.65, "CCSD(T)": 11.66}, {"member": "e⁻ + SnFBr2 → SnFBr⁺ + Br + 2 e⁻", "ωB97M-V": 11.31, "PBE0-D3(BJ)": 11.4, "r²SCAN-D4": 11.49, "B2GP-PLYP-D3(BJ)": 11.36, "CCSD(T)": 11.37}, {"member": "e⁻ + NFBr2 → NFBr⁺ + Br + 2 e⁻", "ωB97M-V": 11.45, "PBE0-D3(BJ)": 11.54, "r²SCAN-D4": 11.51, "B2GP-PLYP-D3(BJ)": 11.46, "CCSD(T)": 11.46}, {"member": "e⁻ + PFBr2 → PFBr⁺ + Br + 2 e⁻", "ωB97M-V": 11.24, "PBE0-D3(BJ)": 11.48, "r²SCAN-D4": 11.5, "B2GP-PLYP-D3(BJ)": 11.3, "CCSD(T)": 11.29}, {"member": "e⁻ + AsFBr2 → AsFBr⁺ + Br + 2 e⁻", "ωB97M-V": 11.26, "PBE0-D3(BJ)": 11.44, "r²SCAN-D4": 11.48, "B2GP-PLYP-D3(BJ)": 11.3, "CCSD(T)": 11.29}, {"member": "e⁻ + SbFBr2 → SbFBr⁺ + Br + 2 e⁻", "ωB97M-V": 11.13, "PBE0-D3(BJ)": 11.26, "r²SCAN-D4": 11.3, "B2GP-PLYP-D3(BJ)": 11.16, "CCSD(T)": 11.14}], "agreement": {"margin": 0.05, "all methods": {"on_each_member's_sign": {"agree": 12, "disagree": 0}, "on_each_pair's_order": {"agree": 53, "disagree": 1, "too_close_to_tell": 12}}, "PBE0-D3(BJ) against ωB97M-V": {"on_each_member's_sign": {"agree": 12, "disagree": 0}, "on_each_pair's_order": {"agree": 58, "disagree": 1, "too_close_to_tell": 7}, "mean_difference": 0.145, "mean_absolute_difference_as_percent_of_the_mean_size": 1.3, "mean_absolute_difference_in_changes_between_members_as_percent_of_their_mean_size": 19.3}, "r²SCAN-D4 against ωB97M-V": {"on_each_member's_sign": {"agree": 12, "disagree": 0}, "on_each_pair's_order": {"agree": 54, "disagree": 0, "too_close_to_tell": 12}, "mean_difference": 0.191, "mean_absolute_difference_as_percent_of_the_mean_size": 1.7, "mean_absolute_difference_in_changes_between_members_as_percent_of_their_mean_size": 18.4}, "B2GP-PLYP-D3(BJ) against ωB97M-V": {"on_each_member's_sign": {"agree": 12, "disagree": 0}, "on_each_pair's_order": {"agree": 61, "disagree": 0, "too_close_to_tell": 5}, "mean_difference": 0.0483, "mean_absolute_difference_as_percent_of_the_mean_size": 0.4, "mean_absolute_difference_in_changes_between_members_as_percent_of_their_mean_size": 8.5}, "CCSD(T) against ωB97M-V": {"on_each_member's_sign": {"agree": 12, "disagree": 0}, "on_each_pair's_order": {"agree": 61, "disagree": 0, "too_close_to_tell": 5}, "mean_difference": 0.0658, "mean_absolute_difference_as_percent_of_the_mean_size": 0.6, "mean_absolute_difference_in_changes_between_members_as_percent_of_their_mean_size": 11.7}}}, {"quantity": "the threshold at 0 K of dissociative attachment, with the electron on what remains, in eV", "methods_and_checks": ["A threshold is the least energy that an electron has to bring for the parts at rest, with no barrier or resonance calculated, and a negative one means that the step gives out energy. Single points in PySCF, in a triple-zeta basis with diffuse functions (quadruple zeta for CCSD(T)), on ωB97X-D3(BJ) structures, with a shared spin–orbit shift and, unless the value is vertical, zero-point energy. A member may never have been made. Each ion has the lowest form that any start reached. Other isomers weren't searched for, and may lie lower. Thresholds of attachment aren't checked against measurements."], "members": [{"member": "e⁻ + BFBr2 → BFBr⁻ + Br", "ωB97M-V": 2.57, "PBE0-D3(BJ)": 2.83, "r²SCAN-D4": 2.84, "B2GP-PLYP-D3(BJ)": 2.7, "CCSD(T)": 2.55}, {"member": "e⁻ + AlFBr2 → AlFBr⁻ + Br", "ωB97M-V": 1.83, "PBE0-D3(BJ)": 1.94, "r²SCAN-D4": 2.12, "B2GP-PLYP-D3(BJ)": 1.99, "CCSD(T)": 1.93}, {"member": "e⁻ + GaFBr2 → GaFBr⁻ + Br", "ωB97M-V": 0.34, "PBE0-D3(BJ)": 0.54, "r²SCAN-D4": 0.59, "B2GP-PLYP-D3(BJ)": 0.53, "CCSD(T)": 0.48}, {"member": "e⁻ + InFBr2 → InFBr⁻ + Br", "ωB97M-V": -0.16, "PBE0-D3(BJ)": -0.06, "r²SCAN-D4": -0.02, "B2GP-PLYP-D3(BJ)": -0.17, "CCSD(T)": -0.16}, {"member": "e⁻ + CFBr2 → CFBr⁻ + Br", "ωB97M-V": 0.54, "PBE0-D3(BJ)": 0.77, "r²SCAN-D4": 0.7, "B2GP-PLYP-D3(BJ)": 0.61, "CCSD(T)": 0.56}, {"member": "e⁻ + SiFBr2 → SiFBr⁻ + Br", "ωB97M-V": 1.03, "PBE0-D3(BJ)": 1.21, "r²SCAN-D4": 1.33, "B2GP-PLYP-D3(BJ)": 1.18, "CCSD(T)": 1.09}, {"member": "e⁻ + GeFBr2 → GeFBr⁻ + Br", "ωB97M-V": -0.02, "PBE0-D3(BJ)": 0.17, "r²SCAN-D4": 0.24, "B2GP-PLYP-D3(BJ)": 0.12, "CCSD(T)": 0.02}, {"member": "e⁻ + SnFBr2 → SnFBr⁻ + Br", "ωB97M-V": -0.22, "PBE0-D3(BJ)": -0.06, "r²SCAN-D4": 0.01, "B2GP-PLYP-D3(BJ)": -0.16, "CCSD(T)": -0.21}, {"member": "e⁻ + NFBr2 → NFBr⁻ (as loosely held pieces) + Br", "note": "NFBr⁻ has 1 stretched or broken N–Br bond (3.21 Å). Without the long bond, its pieces are NF (Hirshfeld charge -0.10) and Br (Hirshfeld charge -0.90). So this value isn't comparable with an intact ion's.", "ωB97M-V": -0.86, "PBE0-D3(BJ)": -0.81, "r²SCAN-D4": -0.83, "B2GP-PLYP-D3(BJ)": -0.9, "CCSD(T)": -0.78}, {"member": "e⁻ + PFBr2 → PFBr⁻ + Br", "ωB97M-V": 1.38, "PBE0-D3(BJ)": 1.55, "r²SCAN-D4": 1.64, "B2GP-PLYP-D3(BJ)": 1.44, "CCSD(T)": 1.35}, {"member": "e⁻ + AsFBr2 → AsFBr⁻ + Br", "note": "The methods disagree on the spin of AsFBr⁻: the triplet is lower in r²SCAN-D4, by up to 0.04 eV. The relaxed AsFBr⁻ is taken as the singlet in every method.", "ωB97M-V": 1.03, "PBE0-D3(BJ)": 1.26, "r²SCAN-D4": 1.36, "B2GP-PLYP-D3(BJ)": 1.17, "CCSD(T)": 1.06}, {"member": "e⁻ + SbFBr2 → SbFBr⁻ + Br", "note": "The methods disagree on the spin of SbFBr⁻: the triplet is lower in PBE0-D3(BJ) and r²SCAN-D4, by up to 0.08 eV. The relaxed SbFBr⁻ is taken as the singlet in every method.", "ωB97M-V": 1.06, "PBE0-D3(BJ)": 1.28, "r²SCAN-D4": 1.39, "B2GP-PLYP-D3(BJ)": 1.22, "CCSD(T)": 1.13}], "agreement": {"margin": 0.05, "all methods": {"on_each_member's_sign": {"agree": 9, "disagree": 0, "too_close_to_tell": 3}, "on_each_pair's_order": {"agree": 62, "disagree": 0, "too_close_to_tell": 4}}, "PBE0-D3(BJ) against ωB97M-V": {"on_each_member's_sign": {"agree": 11, "disagree": 0, "too_close_to_tell": 1}, "on_each_pair's_order": {"agree": 62, "disagree": 0, "too_close_to_tell": 4}, "mean_difference": 0.175, "mean_absolute_difference_as_percent_of_the_mean_size": 19.0, "mean_absolute_difference_in_changes_between_members_as_percent_of_their_mean_size": 6.3}, "r²SCAN-D4 against ωB97M-V": {"on_each_member's_sign": {"agree": 9, "disagree": 0, "too_close_to_tell": 3}, "on_each_pair's_order": {"agree": 62, "disagree": 0, "too_close_to_tell": 4}, "mean_difference": 0.238, "mean_absolute_difference_as_percent_of_the_mean_size": 25.8, "mean_absolute_difference_in_changes_between_members_as_percent_of_their_mean_size": 8.5}, "B2GP-PLYP-D3(BJ) against ωB97M-V": {"on_each_member's_sign": {"agree": 11, "disagree": 0, "too_close_to_tell": 1}, "on_each_pair's_order": {"agree": 62, "disagree": 0, "too_close_to_tell": 4}, "mean_difference": 0.101, "mean_absolute_difference_as_percent_of_the_mean_size": 11.9, "mean_absolute_difference_in_changes_between_members_as_percent_of_their_mean_size": 7.2}, "CCSD(T) against ωB97M-V": {"on_each_member's_sign": {"agree": 11, "disagree": 0, "too_close_to_tell": 1}, "on_each_pair's_order": {"agree": 62, "disagree": 0, "too_close_to_tell": 4}, "mean_difference": 0.0417, "mean_absolute_difference_as_percent_of_the_mean_size": 5.4, "mean_absolute_difference_in_changes_between_members_as_percent_of_their_mean_size": 5.3}}}]}